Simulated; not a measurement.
{"formula": "Cu2HgSnSe2S2", "space_group": "C2", "property": "a calculation that gave no result", "of": {"calculation": "a core-hole calculation", "settings": {"element": "Sn", "functional": "hse06"}}, "method": {"name": "a core-hole calculation in HSE06, for the crystal as relaxed in r²SCAN", "program": "dft"}, "notes": ["The remaining notes are on the crystal's structure and ground state.", "r²SCAN puts Cu's and Ag's filled d levels too high, so such a compound's gap is typically 0.6 to 1.1 eV too narrow, and can close."], "structure": {"cell": {"a": 12.547, "b": 5.716, "c": 5.73, "beta": 116.69}, "sites": [["Cu", "4c", 0.2502, 0, 0.2793], ["Hg", "2a", 0, 0.4961, 0], ["Sn", "2b", 0, 0.0124, 0.5], ["Se", "4c", 0.1445, 0.7621, 0.8853], ["S", "4c", 0.1389, 0.2444, 0.3974]], "relaxed_in": "r²SCAN", "starting_structure": "a calculated one from the Open Quantum Materials Database"}, "ground_state": {"method": "r²SCAN", "program": "dft", "energy_above_hull_meV_per_atom": 20, "magnetic_order": "none"}, "notes_on_the_results": {"notes": ["The DFT code gave no binding energy for this hole."]}, "run_times": {"this_calculation": ["HSE06 single point (8 atoms, 162 k-points): 61 s on 16 vCPUs (Intel Xeon).", "HSE06 ΔSCF core-level binding energy from a ground state and a spin-polarised core-hole run (48 atoms, 3×3×3 k-mesh): 80 min on 32 vCPUs (Intel Xeon).", "Together these used 43 vCPU-hours."]}}